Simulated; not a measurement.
{"formula": "CaNiZn", "space_group": "C2/m", "property": "orbital make-up of the electronic states", "method": {"name": "r²SCAN, with Löwdin's projections of the states", "program": "our DFT code", "known_error": "In our tests on 61 crystals, our DFT code and VASP agreed within 0.05 eV on a centre and 1 point on a share nine times in ten, but another choice of orbitals often changes a share by 10 to 60% of itself, and typically moves a centre by 0.1 eV, or by 0.3 for an early metal's d and 0.7 for a metal's p."}, "notes": ["Our DFT code projects the states on free atoms' orbitals, made orthogonal by Löwdin's method, and our own script averages over energy, so counts and shares are approximate.", "A shell's centre is the mean energy of the middle 80% of its filled states, over all its element's atoms, and its marks are the means around their 10% and 90% points. Its count includes its share of the bonds, so a formally empty shell has one too.", "In our tests against measurement (in arXiv:1505.05245 and arXiv:2007.11150), r²SCAN put the d states of Zn and Cd 1.6 to 3.2 eV too high.", "Energies are from the Fermi level, and states are counted down to −12 eV, or −17 for Zn 3d. A shell may have gaps between its marks, so its centre is a mean and needn't be a level. Weight in a distant band can pull a mark far out, and the centre too.", "Densities of states are of both spins, and are converged to about 5%, except beside narrow peaks and in dips. Those at the Fermi level are averaged over about 0.1 eV, so beside a steep edge they take in its tail.", "The empty d shell of Ca is projected on for the shares, and not for the counts.", "The d shell of Ca is wide enough to take in part of the neighbours' states, so its weight at the Fermi level can be too high."], "caution": "Some of these results are doubtful; see the notes after them.", "structure": {"cell": {"a": 11.184, "b": 4.07, "c": 5.332, "beta": 106.69}, "sites": [["Ca", "4i", 0.1158, 0, 0.3028], ["Ni", "4i", 0.2169, 0, 0.8841], ["Zn", "4i", 0.3985, 0, 0.2662]], "relaxed_in": "r²SCAN", "starting_structure": "a calculated one from the Alexandria database"}, "values": {"filled_shells": {"Ni 3d": {"electrons_per_atom": 9.1, "centre_eV": -1.66, "lower_mark_eV": -2.7, "upper_mark_eV": -0.7}, "Zn 3d": {"electrons_per_atom": 10.0, "centre_eV": -7.28, "lower_mark_eV": -7.5, "upper_mark_eV": -7.1}}, "states_at_the_fermi_level_per_eV_per_atom": 0.53, "mean_states_per_eV_per_atom_in_ranges_from_the_fermi_level": {"−1.5 to 0 eV": 1.11, "−0.3 to 0 eV": 0.57, "0 to 0.3 eV": 0.53, "0 to 1.5 eV": 0.53}, "shares_at_the_fermi_level_percent": {"Ni 3d": 34, "Ca 3d": 23, "Zn 3d": 1, "the rest": 42}, "states_at_the_fermi_level_per_eV_per_atom_of_its_element": {"Ca 3d": 0.37, "Ni 3d": 0.54, "Zn 3d": 0.01}}, "ground_state": {"method": "r²SCAN", "program": "our DFT code", "energy_above_hull_meV_per_atom": 16, "magnetic_order": "none"}, "notes_on_the_results": {"notes": ["Within 1.5 eV of the Fermi level the density of states, per eV and atom and averaged over about 0.1 eV, is highest (2.13) at the lower end of that range. Within 1.5 eV of the Fermi level it is lowest (0.47) at +0.50 eV.", "The rest of the states lies in shells that aren't named, such as most elements' outer s, or in no orbital, as between the atoms. At the Fermi level it is so large that the named shells are a poor description. Most metals' empty p shells aren't projected on, so their neighbours' counts and shares take in part of that weight."]}, "run_times": {"this_property": ["Our DFT code, r²SCAN single point with density of states, 2 runs (6 atoms, 567 k-points, 3,757-point k-mesh for the density of states): 29 to 51 s each on 16 vCPUs (Intel Xeon).", "Of these, the runs added for the analysis of the shells (methods run: r²SCAN) used 7.7 vCPU-minutes.", "Of these, the runs added for the analysis of the Fermi level (methods run: r²SCAN) used 14 vCPU-minutes.", "A calculation may also rest on runs that weren't added for it."]}}